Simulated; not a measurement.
{"formula": "CaGd4O7", "space_group": "P-1", "property": "vacancy", "of": {"defect": "O vacancy", "site": ["O", "2i", 0.4408, 0.0237, 0.7175], "charge": 0}, "method": {"name": "r²SCAN supercell, relaxed in a fixed cell", "program": "dft", "known_error": "In 25 pure metals the vacancy's energy was 0.3 eV from the measured one on average and up to 1.1 eV off, and O's in twelve oxides 0.8 eV and up to 1.9; no alloy or metallic compound was checked, and of magnetic compounds only two oxides, whose O vacancies were 0.3 and 0.9 eV too high."}, "notes": ["It is in a ferrimagnetic supercell of 96 atoms that repeats every 11.6 Å.", "In the compound the chemical potential of O is at most its element's, and wherever it is lower, the vacancy costs less by as much.", "Only the neutral defect was calculated, though in a crystal with a gap a charged one may cost less.", "An element's sites are numbered in the order in which the structure lists them.", "The remaining notes are on the crystal's structure and ground state.", "The gap in r²SCAN is typically 20 to 30% too narrow, by our tests.", "r²SCAN can choose the wrong magnetic order, or give one to a crystal that really has none."], "caution": "The crystal's structure or ground state is in some doubt; see the notes after the results.", "values": {"formation_energy_with_its_atom_put_in_its_element_eV": 6.53, "the_same_with_no_atom_moved_eV": 6.63, "element_as": "O₂ molecules", "change_of_net_moment_muB": 0.0}, "structure": {"cell": {"a": 7.196, "b": 9.155, "c": 11.588, "alpha": 72.28, "beta": 80.93, "gamma": 89.94}, "sites": [["Ca", "2i", 0.1108, 0.3251, 0.0625], ["Ca", "2i", 0.2894, 0.068, 0.3404], ["Gd", "2i", 0.0195, 0.7168, 0.4281], ["Gd", "2i", 0.0924, 0.8681, 0.1245], ["Gd", "2i", 0.1875, 0.504, 0.7394], ["Gd", "2i", 0.2109, 0.9357, 0.6552], ["Gd", "2i", 0.3086, 0.4917, 0.2628], ["Gd", "2i", 0.3905, 0.6738, 0.9382], ["Gd", "2i", 0.4055, 0.1326, 0.8735], ["Gd", "2i", 0.4835, 0.2844, 0.571], ["O", "2i", 0.0268, 0.4744, 0.3858], ["O", "2i", 0.0496, 0.9735, 0.2837], ["O", "2i", 0.1075, 0.5863, 0.101], ["O", "2i", 0.1271, 0.1164, 0.9984], ["O", "2i", 0.1771, 0.7107, 0.8104], ["O", "2i", 0.194, 0.2641, 0.73], ["O", "2i", 0.2474, 0.8178, 0.5074], ["O", "2i", 0.2509, 0.1795, 0.4972], ["O", "2i", 0.3088, 0.7356, 0.2727], ["O", "2i", 0.3344, 0.2919, 0.1873], ["O", "2i", 0.3775, 0.8814, 0.9992], ["O", "2i", 0.4061, 0.4203, 0.9021], ["O", "2i", 0.4408, 0.0237, 0.7175], ["O", "2i", 0.4689, 0.5253, 0.6148]], "relaxed_in": "r²SCAN", "starting_structure": "a calculated one from the Materials Project"}, "ground_state": {"method": "r²SCAN", "program": "dft", "energy_above_hull_meV_per_atom": 38, "magnetic_order": "ferrimagnetic", "kind_of_order_is_decided_in_this_method": false}, "notes_on_the_results": {"notes": ["Of the sites that DFT relaxed, the cheapest is O13.", "Relaxing moves the nearest atoms: 3 Gd by 0.05 Å outwards; 1 Ca by 0.02 Å inwards.", "The crystal's gap in r²SCAN is 4.09 eV, and the vacancy leaves 2.0 electrons in it, about 2.9 eV above the valence band.", "A learned potential (PET-OMat) gave DFT its first guesses, and found no other low minimum by pushing the atoms around this vacancy. Also relaxed: O8, 0.03 eV higher (its largest move is Gd's 0.09 Å and its highest filled level lies about 2.8 eV above the valence band); another O8, 0.03 eV higher (its largest move is Gd's 0.09 Å and its highest filled level lies about 2.8 eV above the valence band); another O13, 0.04 eV higher (its largest move is O's 0.09 Å and its highest filled level lies about 3.0 eV above the valence band); O2, 0.08 eV higher; O7, 0.09 eV higher; another O7, 0.09 eV higher; another O2, 0.11 eV higher; O3, 0.14 eV higher; another O3, 0.14 eV higher; O12, 0.20 eV higher; another O12, 0.20 eV higher; O6, 0.21 eV higher; and 17 more.", "The remaining notes are on the crystal's structure and ground state.", "The magnetic order is undecided, since the lowest states are too close to rank with confidence."]}, "run_times": {"this_property": ["The learned potential PET-OMat, relaxations of a supercell with a vacancy (95 atoms, 28 defect positions): 4.7 min on 16 vCPUs (AMD EPYC).", "r²SCAN relaxation in a fixed cell, 31 runs (8 k-points, spin-polarised): from 2.4 min (96 atoms, 4 steps) to 9.7 min (95 atoms, 7 steps) on 16 vCPUs (AMD EPYC), summing to 2.6 h.", "r²SCAN single point, 40 runs (spin-polarised): from 46 s (48 atoms, 16 k-points) to 4.5 min (95 atoms, 12 k-points) on 16 vCPUs (AMD EPYC), summing to 1.8 h.", "Together these used 71 vCPU-hours.", "Its runs, timed or not, include those on the perfect crystal, but not any shared ones behind its element's energy."]}}